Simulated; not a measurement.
{"formula": "C22H20N2O8", "space_group": "P-1", "property": "band gap under pressure", "method": {"name": "r²SCAN+rVV10, from cells of slightly less and more volume with the shape and atoms relaxed, at 0 K", "program": "dft", "known_error": "In our tests of r²SCAN on nine mostly stiff crystals without moments, the gap's dE/d ln V was on average 1.0 eV from the measured one and its dE/dP 7 meV per GPa, though a soft crystal's error per GPa can be many times that."}, "notes": ["Its molecules, chains or layers are only weakly bound to one another, so the modulus, and any slope per GPa, is rough.", "The remaining notes are on the crystal's structure and ground state.", "In a crystal of molecules, the gap in r²SCAN+rVV10 was typically 35 to 45% narrower than by G₀W₀ in our tests."], "structure": {"cell": {"a": 6.139, "b": 7.41, "c": 11.123, "alpha": 90.72, "beta": 82.15, "gamma": 70.05}, "sites": [["C", "2i", 0.0077, 0.333, 0.1711], ["C", "2i", 0.0191, 0.1506, 0.8736], ["C", "2i", 0.0724, 0.7414, 0.2206], ["C", "2i", 0.0741, 0.7227, 0.713], ["C", "2i", 0.0697, 0.2453, 0.6684], ["C", "2i", 0.2258, 0.5377, 0.8421], ["C", "2i", 0.2519, 0.0286, 0.8572], ["C", "2i", 0.3017, 0.121, 0.6509], ["C", "2i", 0.3122, 0.5876, 0.7195], ["C", "2i", 0.392, 0.0125, 0.746], ["C", "2i", 0.457, 0.1025, 0.5308], ["H", "2i", 0.0003, 0.3326, 0.5953], ["H", "2i", 0.0915, 0.8354, 0.0396], ["H", "2i", 0.2292, 0.3566, 0.0323], ["H", "2i", 0.2529, 0.6448, 0.2069], ["H", "2i", 0.2218, 0.8477, 0.5288], ["H", "2i", 0.2335, 0.9467, 0.3951], ["H", "2i", 0.3277, 0.9473, 0.9308], ["H", "2i", 0.3658, 0.2057, 0.4692], ["H", "2i", 0.3885, 0.711, 0.4066], ["H", "2i", 0.4275, 0.0844, 0.2656], ["O", "2i", 0.0128, 0.1684, 0.3663], ["O", "2i", 0.2161, 0.284, 0.1098], ["O", "2i", 0.3197, 0.4303, 0.9188], ["O", "2i", 0.4979, 0.5344, 0.648], ["N", "2i", 0.3336, 0.8483, 0.4489]], "relaxed_in": "r²SCAN+rVV10", "starting_structure": "a measured one from the Crystallography Open Database"}, "values": {"gap_slope_with_pressure_meV_per_GPa": -70.1, "gap_slope_with_log_volume_eV": 1.08, "least_direct_gap_slope_with_log_volume_eV": 1.1, "hydrostatic_bulk_modulus_GPa": 15.4}, "ground_state": {"method": "r²SCAN+rVV10", "program": "dft", "energy_above_hull_meV_per_atom": 243, "band_gap_eV": 3.07, "magnetic_order": "none"}, "notes_on_the_results": {"notes": ["With 2% less and more volume (steps of 0.02 in ln V), and the shape and atoms relaxed, the pressure changes by +0.33 and −0.28 GPa, which is a bulk modulus of 15.4 GPa. Each 1% of volume changes a by 0.51%, b by 0.26% and c by 0.35%, and the angles too.", "The r²SCAN+rVV10 gap changes by −22 meV when squeezed and by +21 meV when stretched, so dE/d ln V is 1.08 eV and dE/dP is −70.1 meV per GPa.", "The least direct gap changes by −23 meV when squeezed and by +22 meV when stretched, so its dE/d ln V is 1.10 eV and its dE/dP is −71.9 meV per GPa.", "The remaining notes are on the crystal's structure and ground state.", "Its volume ends 6% smaller than in the measured structure from which it began. The calculation leaves out thermal and zero-point expansion."]}, "run_times": {"this_property": ["r²SCAN+rVV10 relaxation in a fixed cell, 11 runs (52 atoms, 90 k-points): from 32 s (8 steps) to 2.2 min (9 steps) on 16 vCPUs, summing to 15 min.", "r²SCAN+rVV10 single point with band energies, 3 runs (52 atoms, 24 k-points, bands at 42 k-points): 14 to 19 s each on 16 vCPUs (Intel Xeon), summing to 48 s.", "Together these used 4.2 vCPU-hours."]}}